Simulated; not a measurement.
{"step": "SiCl2(CH3)2* → SiCl(CH3)2* + Cl*", "face": "Ni(111)", "about": "Part of a network of reactions for the thermal atomic layer deposition of Ni on itself. The slab was cut from the crystal at rev-vdW-DF2's lattice (a = 3.497 Å), and is 6.1 Å thick, with its lowest 50% of atoms held. It's a magnet in rev-vdW-DF2, with up to 0.7 μB on an atom, and the learned potentials that proposed its structures take no spin. In rev-vdW-DF2's tests of this slab with Cl, CO and an adatom, a finer k-mesh than the energies' moved an energy of adsorption by up to 0.01 eV (0.8%), a wider cell (where the site was the same) by 0.007 eV (0.4%), and more held layers by 0.01 eV (0.6%), where the percentages are of those energies' mean size. r²SCAN+rVV10 makes the clean slab a stronger magnet than rev-vdW-DF2 does (0.81 μB an atom against 0.65), and can stand apart on it: counted from CH₄ and H₂, it puts a C atom 0.48 eV higher, against at most 0.13 on the pure metals without spin.", "method": "Plane-wave PAW DFT in our DFT code. rev-vdW-DF2 made the structures and vibrations, from starts that learned potentials proposed, and r²SCAN+rVV10, optB88-vdW and RPBE are single points on those structures. optB88-vdW is close kin to rev-vdW-DF2, so their agreement shows little, and RPBE has no dispersion, so it binds large fragments too weakly. A star marks what is adsorbed. Each fragment is alone in its cell on a clean face, where a film that grows is crowded and rough. Energies are electronic, with no zero-point energy unless they say so. The slab is Ni64, with its lowest 32 atoms held, in a cell of 0.85 nm² by 25 Å, with a dipole correction. Its k-mesh is 2×2 shifted for structures and 3×3 shifted for energies, which are extrapolated from a Gaussian smearing of 0.2 eV. Each energy had a search for lower electronic states. rev-vdW-DF2's also tested for a magnet, and the other methods have spin only where it found one. Wavenumbers are with the slab held still, so by the reduced mass the stretch of a bond to one of its atoms is too low, by up to about half where that atom is much the lighter. Reactants and products are each at their lowest found, and apart, from runs that aren't among those timed here. For a metal complex that any cycle doses, a whole silane, H2, O2, O3 and N2O, that is only among the forms in which it lands from the gas. Free molecules and solids were relaxed in rev-vdW-DF2 too, in cells and meshes of their own, and each method has one cutoff for them and the slab. Atoms count as bonded within 1.22 times the sum of their covalent radii plus 0.1 Å, and hollows of different stacking aren't told apart.", "search": "The learned potential PET-MAD began 18 scans and 40 guesses with the bonds half made, and refined the lowest, which it also tried at 24 other places. Another learned potential climbed from 32 copies of the lowest tops. DFT tried 3 of the lowest paths, and a lower one may exist. Moves between sites and conformers are taken to be faster than the step. One calculator jumped between all these structures, which is the likely cause of any warning on its trajectory's energy.", "known_errors": ["Against 15 barriers of small molecules on Ru, Rh, Ir and NiAl, derived from measurements (three are those of functionals that match molecular beams, one of them RPBE), the mean absolute error was 0.41 eV (46% of the mean size) in rev-vdW-DF2, 0.50 (55%) in r²SCAN+rVV10, 0.35 (39%) in optB88-vdW and 0.16 (18%) in RPBE. On average rev-vdW-DF2 put the 7 from the gas 0.56 eV (77%) too low, the 5 splittings on the surface 0.29 eV (31%) too low and the 3 recombinations 0.28 eV (22%) too high. In rev-vdW-DF2, 29 differences between them of over 0.2 eV (0.87 on average) were 58% off, and 86% had the right sign. So rev-vdW-DF2 missed our pass mark (0.2 eV and 25%, with differences under 50% off and 85% right in sign). RPBE met it. Trends between faces are barely tested. No measured case had a halogen, a precursor or a large ligand, or was on Mo or a silicide.", "A random 162 steps were searched again on PET-MAD alone, about three times as hard and from another seed. In rev-vdW-DF2 its top was over 0.1 eV lower (about 14% of a typical barrier) in 24, and that much higher in 11. Only 10 of the lower ones were converged saddles that lead to the products, and those were at most 0.5 eV lower.", "As a test of the program alone, VASP made r²SCAN+rVV10 single points on the same structures for 1099 steps of smaller fragments without spin. Its barriers differed from our DFT code's by a mean 0.004 eV (0.6% of their mean size), and by at most 0.03."], "outcome": "The top is a saddle that was converged on DFT's forces, with a negative curvature along its mode. DFT relaxations from its two sides gave the structures before and after it. Those could stop at 0.05 eV/Å, so either may be a shelf and no true minimum.", "top_above_the_reactants_eV": {"rev-vdW-DF2": 0.48, "r²SCAN+rVV10": 0.5, "optB88-vdW": 0.53, "RPBE": 0.94, "range": "0.46 eV, 75% of their mean size (0.05 eV without RPBE)"}, "top_above_the_free_molecule_eV": {"rev-vdW-DF2": -0.06, "r²SCAN+rVV10": -0.16, "optB88-vdW": -0.12, "RPBE": 1.29, "range": "1.45 eV, 356% of their mean size (0.10 eV without RPBE)", "signs": "differ, but only by RPBE's"}, "reaction_energy_eV": {"rev-vdW-DF2": -1.14, "r²SCAN+rVV10": -1.42, "optB88-vdW": -1.04, "RPBE": -0.54, "range": "0.88 eV, 85% of their mean size (0.38 eV without RPBE)", "signs": "agree"}, "rates": {"about": "By transition-state theory, at kT/h over the highest in free energy of the top and the two sides, with no tunnelling, diffusion or count of equivalent paths. Where two fragments meet, a constant is per site, and is to be multiplied by both coverages. The adsorbate's atoms vibrate harmonically on a rigid slab, with imaginary modes and those under 50 cm⁻¹ raised to that, which understates the entropy of what is loosely bound.", "°C": [200, 300, 400], "forward": {"rev-vdW-DF2_zero_point_change_to_the_top_eV": -0.01, "rev-vdW-DF2_prefactor_over_the_top_at_300_°C_per_s": "1.0e+12", "log10_rate_constant_per_s": {"rev-vdW-DF2": [6.9, 7.8, 8.5], "r²SCAN+rVV10": [6.8, 7.7, 8.3], "optB88-vdW": [6.4, 7.4, 8.1], "RPBE": [2.0, 3.8, 5.0], "range": [4.9, 4.0, 3.5], "range_without_RPBE": [0.5, 0.4, 0.4]}}, "backward": {"rev-vdW-DF2_zero_point_change_to_the_top_eV": 0.0, "rev-vdW-DF2_prefactor_over_the_top_at_300_°C_per_s": "6.0e+12", "log10_rate_constant_per_s": {"rev-vdW-DF2": [-4.6, -1.5, 0.6], "r²SCAN+rVV10": [-7.7, -4.1, -1.6], "optB88-vdW": [-4.0, -1.1, 1.0], "RPBE": [-3.0, -0.3, 1.7], "range": [4.7, 3.8, 3.3], "range_without_RPBE": [3.7, 3.0, 2.6]}}, "from_the_gas": {"about": "Of an ideal gas that is trapped at every collision, and then either leaves or takes this step, on 15 sites a nm².", "collisions_per_site_and_s_at_10_Pa": [7100.0, 6500.0, 6000.0], "log10_chance_per_collision": {"rev-vdW-DF2": [-4.0, -3.9, -3.8], "r²SCAN+rVV10": [-2.8, -3.0, -3.0], "optB88-vdW": [-3.3, -3.3, -3.3], "RPBE": [-18.3, -15.7, -13.9], "range": [15.5, 12.7, 10.9], "range_without_RPBE": [1.2, 0.9, 0.8]}}}, "in_rev-vdW-DF2": {"apart": {"SiCl2(CH3)2*": "Cl to 1 Ni", "SiCl(CH3)2*": "Si to 1 Ni; Cl to 1 Ni", "Cl*": "Cl to 3 Ni"}, "along_the_path": {"before": {"eV_against_the_top_on_the_structures_mesh": -0.43, "parting_Si5–Cl10_Å": 2.1, "bonded": "no bond to the slab"}, "top": {"eV_against_the_top_on_the_structures_mesh": 0.0, "parting_Si5–Cl10_Å": 2.21, "bonded": "Cl to 1 Ni (×2)"}, "after": {"eV_against_the_top_on_the_structures_mesh": -1.72, "parting_Si5–Cl10_Å": 3.21, "bonded": "Si to 3 Ni; Cl to 3 Ni (×2)"}}, "at_the_top": {"bonds_to_the_slab_Å": {"Cl10–Ni(s)": [2.29], "Cl11–Ni(s)": [2.29]}, "own_bonds_Å": {"C1–Si5": 1.88, "Si5–C6": 1.87, "Si5–Cl10": 2.21, "Si5–Cl11": 2.21}, "bader_charge_e": -0.11, "bader_charges_e": {"C1": -0.7, "Si5": 2.48, "C6": -0.74, "Cl10": -0.66, "Cl11": -0.66}, "work_function_eV": {"clean": 5.33, "with_it": 4.21}, "d_band_centre_of_the_bonded_atoms_when_clean_eV": -1.46, "moment_of_the_cell_μB": {"clean": 41.45, "with_it": 40.86}, "largest_move_of_a_slab_atom_Å": 0.09, "wavenumbers_cm-1": "109i 39 42 53 72 83 131 153 175 191 219 231 266 311 375 636 693 750 755 805 820 1225 1242 1379 1382 1403 1408 2917 2942 2999 3013 3020 3031", "structure_Å": "C1 0.00 0.00 4.58; H2 0.54 -0.95 4.46; H3 0.64 0.69 5.15; H4 -0.92 -0.20 5.16; Si5 -0.43 0.75 2.92; C6 -1.36 2.37 3.16; H7 -2.33 2.34 2.65; H8 -1.51 2.52 4.24; H9 -0.78 3.21 2.75; Cl10 1.67 1.13 2.38; Cl11 -1.83 -0.86 2.38; Ni(s) 1.82 1.13 0.09; Ni(s) -1.88 -1.00 0.09"}}, "notes": ["SiCl2(CH3)2* is taken as it lands from the gas, with no full bond from its Si to the slab. A form with one may be much lower, and may be the one in which it lands on another face.", "Past the top further bonds part, to give Si(CH3)2* + 2 Cl*, so the path doesn't end at the equation's products, and any backward rate follows only from detailed balance.", "In RPBE the reactant lies above the free molecule at this structure, so that method's rates here mean little."], "run_times": ["a search for a fragment's poses with the learned potential PET-MAD (75 atoms): 566 s on 16 vCPUs (AMD EPYC).", "a search for a step's saddles with the learned potential PET-MAD (75 atoms): 1,611 s on 16 vCPUs (AMD EPYC).", "rev-vdW-DF2 search for a saddle and its ends in our DFT code, with the learned potential PET-MAD choosing the steps (75 atoms): 2,782 s on 16 vCPUs (AMD EPYC).", "rev-vdW-DF2 relaxation of a slab in our DFT code (64 atoms): 78 s on 16 vCPUs (AMD EPYC).", "rev-vdW-DF2 single point on a slab in our DFT code, with a search for lower electronic states, 3 runs (64 to 75 atoms): 123 to 237 s each on 16 vCPUs (AMD EPYC).", "r²SCAN+rVV10 single point on a slab in our DFT code, with a search for lower electronic states, 2 runs (64 to 75 atoms): 602 to 859 s each on 16 vCPUs (AMD EPYC, Intel Xeon).", "optB88-vdW single point on a slab in our DFT code, with a search for lower electronic states, 2 runs (64 to 75 atoms): 240 to 463 s each on 16 vCPUs (AMD EPYC, Intel Xeon).", "RPBE single point on a slab in our DFT code, with a search for lower electronic states, 2 runs (64 to 75 atoms): 187 to 189 s each on 16 vCPUs (Intel Xeon).", "searches for saddles and their ends with a learned potential, and not DFT (75 atoms): 21 s on one shared H100.", "rev-vdW-DF2 force constants of an adsorbate by finite differences in our DFT code, 2 runs (75 atoms): 626 to 2,427 s each on 16 vCPUs (AMD EPYC, Intel Xeon)."]}